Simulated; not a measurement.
{"formula": "Ag2CdGeTe2Se2", "space_group": "C2", "property": "point defect", "of": {"defect": "Se on Te's site"}, "method": {"name": "r²SCAN+rVV10 supercell at one k-point, searched from several starting structures in PBEsol, corrected for its size, and set against HSE06's band edges", "program": "VASP 6.6.1, with our DFT code for the band edges and the permittivity, and pydefect 0.10.1 for the correction"}, "notes": ["An electron that might trap itself beside it wasn't sought. Only the nearest neighbours are listed, so longer bonds may be left out.", "The remaining notes are on the crystal's structure and ground state.", "The ground state's two gaps alone don't show whether spin–orbit coupling has inverted the bands.", "r²SCAN+rVV10 puts Cu's and Ag's filled d levels too high, so such a compound's gap is typically 0.6 to 1.1 eV too narrow, and can close.", "With spin–orbit coupling a gap in r²SCAN+rVV10 is usually too narrow, unless the bands are inverted, so it needn't be nearer the real one than the gap without."], "caution": "Some of these results are doubtful; see the notes after them.", "values": {"host_band_gap_eV": 0.8, "stable_charges": [0], "transition_levels": [], "formation_energy_with_fermi_level_at_valence_band_top_eV": {"0": 0.11}, "formation_energy_with_fermi_level_in_mid_gap_eV": 0.11, "growth_for_these_energies": {"favours_the_defect": "most", "chemical_potentials_from_elements_at_0_K_eV": {"Se": -0.38, "Te": 0.0}, "in_equilibrium_with": ["the phases into which the crystal would decompose, in its place", "elemental Te", "solid GeTe from Alexandria", "solid GeSe₂ from the Materials Project"]}, "opposite_growth": {"chemical_potentials_from_elements_at_0_K_eV": {"Se": -0.41, "Te": 0.0}, "in_equilibrium_with": ["the phases into which the crystal would decompose, in its place", "elemental Te", "solid GeTe from Alexandria", "solid Cd₂GeSe₄ (structure by analogy)", "solid CdSe from the Materials Project"], "adds_to_formation_energy_eV": 0.03}}, "structure": {"cell": {"a": 13.625, "b": 6.096, "c": 6.067, "beta": 115.02}, "sites": [["Ag", "4c", 0.2481, 0, 0.2837], ["Cd", "2a", 0, 0.5347, 0], ["Ge", "2b", 0, 0.0522, 0.5], ["Te", "4c", 0.1307, 0.7986, 0.8459], ["Se", "4c", 0.114, 0.2608, 0.3693]], "relaxed_in": "r²SCAN+rVV10", "starting_structure": "a calculated one from the Open Quantum Materials Database"}, "ground_state": {"method": "r²SCAN+rVV10", "program": "our DFT code", "energy_above_hull_meV_per_atom": 34, "magnetic_order": "none"}, "notes_on_the_results": {"notes": ["Charges from +2 to −2 were calculated, in a supercell of 48 atoms whose images lie 11.5 Å apart. There, at one mean-value k-point, away from Γ, VASP relaxed 16 defect structures with PBEsol, and then, with r²SCAN+rVV10, the best at each charge that the defect held. A relaxation stops, often at its first step in the second functional, once it is predicted to gain under 4 meV more in the first or 8 meV in the second, and that gain is counted. One that runs out of steps may have up to 50 meV left. The size correction (after Kumagai and Oba) uses a static permittivity of 11.1 to 12.1 by axis, from our DFT code's perturbation theory with r²SCAN. That functional gives this crystal a direct gap of only 0.35 eV, so the permittivity is a rough one, from a coarse k-mesh that avoids the points of high symmetry.", "Aligned by the mean electrostatic potential, HSE06's valence-band top lies 0.31 eV below r²SCAN+rVV10's, and its conduction-band bottom 0.18 eV above r²SCAN+rVV10's, whose gap is 0.31 eV with the supercell's settings. These values leave out spin–orbit coupling, which narrows the ground state's gap by 0.11 eV. Unless it is said below, a deep level stays put while those edges move, so its depth changes by that edge's shift.", "The defect is neutral at every Fermi level, with no level in the gap.", "At a charge of 0, it has 1 Ge at 2.42 Å, 2 Ag at 2.62 to 2.71 Å and 1 Cd at 2.70 Å, where Te had 1 Ge at 2.61 Å, 2 Ag at 2.74 to 2.79 Å and 1 Cd at 2.84 Å.", "These energies put the crystal 34 meV per atom above its competing phases of other formulas, so it is taken as level with them, which narrows the chemical potentials' range or fixes them.", "With the Fermi level at the valence-band top, the formation energy is 3.36 eV at a charge of −2. By these runs that charge is never stable, and in a larger cell the defect may not keep it."], "on_the_method": {"known_error": "This sort of defect wasn't checked systematically, but donors' levels deeper than 0.1 eV were 0.4 eV from measured ones on average, and anion vacancies' 0.6 eV; formation energies were 0.5 eV off for Schottky and Frenkel pairs, nearly all in halides, and a like calculation of neutral oxygen vacancies was 0.8 eV off."}}, "run_times": {"this_property": ["Our DFT code, r²SCAN single point, 2 runs (8 atoms): 8 s (48 k-points) and 28 s (180 k-points) on 4 vCPUs (Intel Xeon 6975P-C).", "Our DFT code, r²SCAN single point with band energies, 2 runs (8 atoms, 96 k-points): 15 s (bands at 5 k-points) and 68 s (bands at 185 k-points) on 4 vCPUs (Intel Xeon 6975P-C).", "Our DFT code, HSE06 single point with band energies (8 atoms, 75 k-points, bands at 2 k-points): 2.5 min on 16 vCPUs (AMD EPYC).", "Our DFT code, HSE06 single point (8 atoms, 75 k-points): 2.0 min on 16 vCPUs (AMD EPYC).", "Our DFT code, r²SCAN single point with band energies (8 atoms, 75 k-points, bands at 4 k-points): 16 s on 4 vCPUs (AMD EPYC).", "Our DFT code, r²SCAN DFPT permittivity and Born charges with their ground state (8 atoms, 32 k-points): 2.2 min on 16 vCPUs (AMD EPYC).", "Our DFT code, r²SCAN DFPT Γ-point phonons with their ground state (8 atoms, 32 k-points): 26 s on 16 vCPUs (AMD EPYC).", "pydefect, finite-size charge corrections, 14 runs: 2 to 3 s each on 4 vCPUs (AMD EPYC), summing to 33 s.", "Its runs, timed or not, include those on the perfect crystal, and any on an element, but not those behind its hull of competing phases."]}}